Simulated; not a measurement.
{"formula": "RbK3Au2Sb2", "space_group": "Pm", "property": "refractive index and optical absorption", "method": {"name": "r²SCAN+rVV10 by independent particles, moved to HSE06's gap, without excitons, local fields, phonons or spin–orbit coupling", "program": "dft", "known_error": "In our tests on 54 crystals with direct gaps over 1.2 eV, it missed the refractive index measured below the gap by 3% on average, while Abbe numbers were about a quarter too high, and absorption near the edge was often only half the measured."}, "notes": ["If p, d or f levels of Au and Sb form a band edge, spin–orbit coupling mixes them, which can brighten a weak or forbidden transition, though not one that parity forbids, and can shrink the spread between polarisations.", "The onsets share the error of HSE06's gap. In our tests on 150 semiconductors to which it gave 1 to 4 eV, HSE06 missed the measured gap by 0.3 eV on average, and was up to about 1 eV too narrow in ionic ones.", "The remaining notes are on the crystal's structure and ground state.", "Without spin–orbit coupling, a narrow gap in r²SCAN+rVV10 of a compound of Sb, Te, Hg or Tl can be too wide as well as too narrow."], "caution": "Some of these results are doubtful; see the notes after them.", "structure": {"cell": {"a": 6.401, "b": 6.527, "c": 6.751, "beta": 106.55}, "sites": [["Rb", "1a", 0, 0, 0], ["K", "1a", 0.3478, 0, 0.6716], ["K", "1b", 0.0345, 0.5, 0.3141], ["K", "1b", 0.685, 0.5, 0.6434], ["Au", "2c", 0.5224, 0.2534, 0.1567], ["Sb", "1a", 0.7718, 0, 0.4321], ["Sb", "1b", 0.2596, 0.5, 0.8826]], "relaxed_in": "r²SCAN+rVV10", "starting_structure": "a calculated one from the Open Quantum Materials Database"}, "values": {"refractive_index_at_long_wavelengths": 2.73, "electronic_permittivity": 7.46, "refractive_index_at_589_nm": 3.51, "refractive_index_at_589_nm_by_polarisation": {"at 36° from a": 2.74, "along b": 3.73, "at 52° from c": 3.96}, "birefringence_at_long_wavelengths": 0.619, "birefringence_at_589_nm": 1.22, "abbe_number": null, "onset_of_direct_absorption_at_1_per_μm_eV": 1.9, "onset_above_band_gap_eV": 0.43, "onset_of_direct_absorption_at_10_per_μm_eV": 2.36, "direct_absorption_at_589_nm_per_μm": 1.9, "efficiency_of_an_ideal_solar_cell_0.5_μm_thick_by_direct_absorption_percent": 20.7}, "ground_state": {"method": "r²SCAN+rVV10", "program": "dft", "energy_above_hull_meV_per_atom": 3, "magnetic_order": "none"}, "notes_on_the_results": {"notes": ["Every transition is moved up by 0.31 eV, which makes the least direct gap 1.55 eV, as in HSE06. The band gap in HSE06 is 1.47 eV, and without phonons nothing is absorbed between the two.", "The transition across r²SCAN+rVV10's least direct gap, at Γ, is weak: its Kane energy 2|p|²/m is 0.36 eV, as a mean over polarisations. The first transition at that point whose mean Kane energy is 1 eV or more lies 0.67 eV higher.", "Direct absorption that is under 1 per μm, but can still matter in a thick piece, begins at the least direct gap of 1.55 eV.", "Some polarisation reaches 1 per μm at 1.61 eV, and at 2.16 eV all of them do, a spread of 0.56 eV. The first polarisation lies at 14° from c and the last along b, 90° apart.", "Up to 9 eV, the mean ε₂, smoothed by 0.1 eV, has a peak of 18 at 3.0 eV.", "Light of 589 nm lies above the direct gap, so the index there is the real part of a complex one, which we haven't tested and which can change fast with the wavelength. The mean index rises by 0.7427 from 656 to 486 nm, for an Abbe number of 3.4, which doesn't count, since the crystal absorbs at or near those wavelengths.", "Sunlight (AM1.5G) offers 30.0 mA/cm² above the band gap of 1.47 eV, of which a film 500 nm thick on a mirror, with no reflection at its front, absorbs 19.3 by direct transitions. With only the radiative loss of a perfect absorber with that gap, a film's efficiency would be 20.7%.", "Spin–orbit coupling, which is left out, narrows the least direct gap by 0.07 eV, and may move the onsets by as much."]}, "run_times": {"this_property": ["HSE06 single point with band energies (8 atoms, 60 k-points, bands at 6 k-points): 31 s on 16 vCPUs (Intel Xeon).", "r²SCAN+rVV10 single point with independent-particle optics (8 atoms, 72 k-points, 36-point k-mesh for the optics, 99 bands, k·p interpolation between the k-points): 79 s on 4 vCPUs (Intel Xeon).", "r²SCAN+rVV10 single point with independent-particle optics (8 atoms, 72 k-points, 1 k-point for the optics, 14 empty bands): 51 s on 4 vCPUs (Intel Xeon).", "Together these used 17 vCPU-minutes."]}}